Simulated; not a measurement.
{"property": "hyperfine couplings of a paramagnetic defect, as ESR and ENDOR would see them", "host": "bixbyite In₂O₃", "formula": "In2O3", "defect": "N on a site of O next to Si on a site of In", "symbol": "N_O–Si_In", "charge": 3, "spin_S": "1/2", "lies_on": "site 2 of In's 2 kinds (6 O at a mean 2.19 Å in the crystal)", "method": "Every coupling is calculated by DFT, and not measured, in the plane-wave PAW program VASP 6.6.1 (a patched build), with the tensors as in Szász, Hornos, Marsman and Gali (Phys. Rev. B 88, 075202). Each is under its method's name: the screened hybrid HSE06; DD-PBE0, an unscreened hybrid with a share of 1/ε∞ = 0.232 of exact exchange (with ε∞ from r²SCAN in our DFT code); the meta-GGA r²SCAN; or the GGA PBEsol. With less exact exchange a trapped carrier tends to spread further. The cell has 160 sites, on r²SCAN's lattice from our DFT code, with the Γ point alone, a cutoff of 400 eV and the PAW files In_d, N, O and Si_GW. The starting structure and the spin came from an earlier search over sites, shapes and spins, in r²SCAN and HSE06 in our DFT code. HSE06 relaxed it at that spin, aiming at forces under 0.05 eV/Å. Each method was then made self-consistent at that one structure and spin, from HSE06's orbitals. The contact term includes VASP's perturbative term for the core's polarisation at N and O, which VASP finds with a GGA's potential in every method. It leaves out the frozen core's polarisation at In and Si. The calculation is scalar-relativistic, with no spin–orbit coupling, and so has no g shift and no orbital term. It has no vibrations either. Nuclear spins, moments and abundances are from EasySpin's table, after Stone (IAEA INDC(NDS)-0658 and 0650).", "lab_check": "For nuclei other than transition-metal guests' own, the method passed its check against 73 measured couplings of 45 centres: HSE06's median error in a coupling's size was 7%, with 65 within 30%. DD-PBE0's was 7%, r²SCAN's 10% and PBEsol's 19%. HSE06's median error in 16 measured quadrupole couplings' sizes was 8%, and 58 of 71 centres had the point group of their source's model. Signs weren't checked, and many of the measured values were read from abstracts or from others' tables. Another 8 measured centres have no finished calculation.", "known_error": "In tests in HSE06 on a few centres, the largest coupling of the atom with the most spin changed by up to 7% in a cell twice as large (5 centres, in SiC, AlN, Si₃N₄ and HfO₂), by up to 3% with a higher cutoff and finer grids (9 centres), and by under 1% when relaxed further (10). In the first two of those tests, weaker couplings changed by up to 11% and 6%. All of those were at the Γ point. For five more centres in smaller cells of InGaZnO₄, In₂O₃ and ZnO, three of them at a mean-value point, the higher cutoff and finer grids changed none by over 4%. In narrower gaps the spin reaches further, and the errors are larger: for Se⁺ in Si, in PBEsol, 512 sites on a mesh changed the nearest Si's coupling by about 20%, and a weaker one by over a factor of two. Each PAW file was tested on a few small radicals or free ions, against all-electron X2C in PySCF in the same functional, with the coupling's operator by our own code. Each isotope below has VASP's error in a for the worst test with s-like spin, and for the worst with pure p or d spin, whose a comes from polarisation alone, where there was such a test. Those errors are percentages of the all-electron HSE06 value, and a positive one lies on the side away from zero. With p or d spin, much of r²SCAN's and PBEsol's difference from HSE06 in a is this error in the core's treatment, so b and the atoms' spins compare the functionals more fairly. The field gradients weren't tested in that way. Quadrupole couplings of B, Zn, Ga, Ge and In may be somewhat off. Searching 61 defects again, with three times the random moves, found a lower state at 7 of their 183 stable charges (4%).", "definitions": "Couplings are for H = S·A·I, with the state's whole spin S, and include the sign of the isotope's magnetic moment. The isotropic part a is the contact term. The axial part b is half of the dipolar principal value of largest size, so an axial tensor has a + 2b along its axis and a − b across it. At g = 2, 28.0 MHz splits a line by 1 mT. Vzz is the electric field gradient's principal value of largest size, and η is |Vxx − Vyy|/|Vzz|. In the methods other than HSE06, b and Vzz are from the principal values whose axes lie nearest to HSE06's. An atom's spin is the net spin, in electrons, of all the space that is nearer to it than to any other atom, so a vacancy's is shared among its neighbours. The parts by angular momentum are those within its PAW sphere, which misses much of a diffuse orbital and can take in some of a neighbour's. Places are in Å from the defect's middle. They and the axes are in the Cartesian frame of the primitive cell below. A small v is a vacancy.", "structure_in_HSE06": {"in_words": "One N lies between the sites, with 1 O at 1.36 Å and 1 Si at 1.79 Å. One Si lies 0.53 Å from a 6-fold site of In, with 4 O at 1.73 to 1.82 Å and 1 N at 1.79 Å. A 4-fold site of O is empty, 1.41 Å from the N and 2.53 Å from the Si. Those two atoms are 1.79 Å apart.", "atoms_as_element_x_y_z_spin": ["N -0.30 -0.32 0.50 0.72", "Si -0.33 -0.38 -1.29 0.00", "O -1.13 -1.31 0.92 0.20", "O 0.93 0.67 -1.83 0.00", "O -1.57 -1.44 -1.88 0.00", "O 0.84 -1.77 -1.52 0.02", "O -1.50 0.99 -1.53 0.03", "In -0.43 2.15 2.19 0.00", "In 1.90 2.21 -0.47 0.00", "In 2.28 -0.17 2.24 0.00", "O 3.17 1.07 0.72 0.00", "O 1.03 3.32 1.14 0.00", "O 0.99 1.12 3.41 0.00"]}, "spin_on_all_atoms_by_element": {"HSE06": {"In": 0.02, "N": 0.72, "O": 0.27, "Si": 0.0}, "DD-PBE0": {"In": 0.02, "N": 0.72, "O": 0.27, "Si": 0.0}, "r²SCAN": {"In": 0.02, "N": 0.71, "O": 0.28, "Si": 0.0}, "PBEsol": {"In": 0.02, "N": 0.65, "O": 0.32, "Si": 0.0}}, "isotopes": {"¹⁴N": {"I": "1", "γ/2π_MHz/T": 3.078, "Q_barn": 0.02044, "natural_abundance_percent": 99.632, "tests_on_radicals": {"with s-like spin": {"all_electron_a_in_HSE06_MHz": 127, "VASP's_error_percent": {"HSE06": 2, "r²SCAN": 13, "PBEsol": 5}}, "with pure p spin": {"all_electron_a_in_HSE06_MHz": 26.2, "VASP's_error_percent": {"HSE06": 6, "r²SCAN": 67, "PBEsol": 22}}, "VASP's_error_in_b_in_HSE06_percent": 3}}, "²⁹Si": {"I": "1/2", "γ/2π_MHz/T": -8.465, "natural_abundance_percent": 4.6832, "tests_on_radicals": {"with s-like spin": {"all_electron_a_in_HSE06_MHz": -416, "VASP's_error_percent": {"HSE06": 1, "r²SCAN": -5, "PBEsol": 2}}, "with pure p spin": {"all_electron_a_in_HSE06_MHz": -145, "VASP's_error_percent": {"HSE06": 3, "r²SCAN": -15, "PBEsol": 8}}, "VASP's_error_in_b_in_HSE06_percent": -1}}, "¹⁷O": {"I": "5/2", "γ/2π_MHz/T": -5.774, "Q_barn": -0.0256, "natural_abundance_percent": 0.038, "tests_on_radicals": {"with s-like spin": {"all_electron_a_in_HSE06_MHz": -275, "VASP's_error_percent": {"HSE06": 3, "r²SCAN": 15, "PBEsol": 6}}, "with pure p spin": {"all_electron_a_in_HSE06_MHz": -58.8, "VASP's_error_percent": {"HSE06": 5, "r²SCAN": 69, "PBEsol": 19}}, "VASP's_error_in_b_in_HSE06_percent": 2}}, "¹¹⁵In": {"I": "9/2", "γ/2π_MHz/T": 9.386, "Q_barn": 0.77, "natural_abundance_percent": 95.71, "tests_on_radicals": {"with s-like spin": {"all_electron_a_in_HSE06_MHz": 3007, "VASP's_error_percent": {"HSE06": -3, "r²SCAN": 0, "PBEsol": 1}}, "with pure p spin": {"all_electron_a_in_HSE06_MHz": -489, "VASP's_error_percent": {"HSE06": -3, "r²SCAN": 2, "PBEsol": -2}}, "VASP's_error_in_b_in_HSE06_percent": 0}}}, "about_the_shells": "No symmetry was imposed on the runs. The approximate point group has those of the crystal's operations that keep the nearby atoms within 0.07 Å (0.2 Å in a flexible network, if its bonds match), and the main spins and their couplings within 15%, in HSE06 or on a mesh if one was run. Spins and tensors are averaged over it, since the supercell and its k-point often have less symmetry than the defect. Where they split like nuclei by more than that, the group found is too low. A shell is the nuclei of one element that lie about as far from the defect's middle and whose principal values match within about 5% of the largest, by symmetry or by chance. Its values are their mean, and its place, neighbours and axis are those of one of them. Only the defect's own atoms, those with the most spin and the most strongly coupled are given, and none that lies nearly as close to the defect's image in the next cell. The values are for one frozen structure, whose spin can be gathered on fewer atoms than ESR finds. A real centre that hops or tunnels between like distortions shows their average, and one on another of the host's sites may differ.", "approximate_point_group": "C1", "shells": [{"nucleus": "¹⁴N", "count": 1, "role": "the defect's own and the one with the most spin in HSE06", "place_Å": "-0.30 -0.32 0.50", "neighbours": "1 O at 1.36 Å and 1 Si at 1.79 Å", "spin_on_each_atom": {"HSE06": 0.72, "DD-PBE0": 0.717, "r²SCAN": 0.709, "PBEsol": 0.652}, "spin_in_its_sphere_in_HSE06": {"s": 0.02, "p": 0.479}, "isotropic_a_MHz": {"HSE06": 32.6, "DD-PBE0": 31.5, "r²SCAN": 55.0, "PBEsol": 21.9}, "core's_part_of_a_in_HSE06_MHz": -37.3, "axial_b_MHz": {"HSE06": 37.3, "DD-PBE0": 37.2, "r²SCAN": 37.5, "PBEsol": 32.8}, "principal_values_in_HSE06_MHz": [107, -5.91, -3.49], "axis_of_b_in_HSE06": "0.78 -0.63 0.03", "quadrupole_coupling_eQVzz/h_MHz": {"HSE06": -5.18, "DD-PBE0": -5.16, "r²SCAN": -5.17, "PBEsol": -4.64}, "η_in_HSE06": 0.72}, {"nucleus": "²⁹Si", "count": 1, "role": "the defect's own", "place_Å": "-0.33 -0.38 -1.29", "from_the_nearest_atom_with_the_most_spin_Å": 1.79, "neighbours": "4 O at 1.73 to 1.82 Å and 1 N at 1.79 Å", "spin_on_each_atom": {"HSE06": 0.0, "DD-PBE0": 0.0, "r²SCAN": -0.002, "PBEsol": 0.002}, "spin_in_its_sphere_in_HSE06": {"s": -0.004, "p": -0.006, "d": 0.003}, "isotropic_a_MHz": {"HSE06": 33.3, "DD-PBE0": 32.6, "r²SCAN": 32.8, "PBEsol": 23.2}, "axial_b_MHz": {"HSE06": -0.18, "DD-PBE0": -0.18, "r²SCAN": -0.22, "PBEsol": -0.22}, "principal_values_in_HSE06_MHz": [33.6, 33.3, 32.9], "axis_of_b_in_HSE06": "0.96 -0.14 -0.24"}, {"nucleus": "¹⁷O", "count": 1, "place_Å": "-1.13 -1.31 0.92", "from_the_nearest_atom_with_the_most_spin_Å": 1.36, "neighbours": "1 N at 1.36 Å and 2 In at 2.31 to 2.35 Å", "spin_on_each_atom": {"HSE06": 0.196, "DD-PBE0": 0.197, "r²SCAN": 0.197, "PBEsol": 0.214}, "spin_in_its_sphere_in_HSE06": {"s": 0.004, "p": 0.155}, "isotropic_a_MHz": {"HSE06": -21.4, "DD-PBE0": -20.5, "r²SCAN": -35.8, "PBEsol": -10.9}, "core's_part_of_a_in_HSE06_MHz": 28.2, "axial_b_MHz": {"HSE06": -35.5, "DD-PBE0": -35.6, "r²SCAN": -34.7, "PBEsol": -35.6}, "principal_values_in_HSE06_MHz": [-92.5, 16.2, 12.0], "axis_of_b_in_HSE06": "0.78 -0.63 0.05", "quadrupole_coupling_eQVzz/h_MHz": {"HSE06": -11.4, "DD-PBE0": -11.4, "r²SCAN": -11.4, "PBEsol": -10.5}, "η_in_HSE06": 0.75}, {"nucleus": "¹¹⁵In", "count": 1, "place_Å": "-0.32 -3.02 2.24", "from_the_nearest_atom_with_the_most_spin_Å": 3.21, "neighbours": "6 O at 2.12 to 2.31 Å", "spin_on_each_atom": {"HSE06": 0.008, "DD-PBE0": 0.008, "r²SCAN": 0.009, "PBEsol": 0.011}, "spin_in_its_sphere_in_HSE06": {"s": 0.003, "p": 0.004, "d": 0.003}, "isotropic_a_MHz": {"HSE06": 72.2, "DD-PBE0": 73.6, "r²SCAN": 89.5, "PBEsol": 118}, "axial_b_MHz": {"HSE06": 6.45, "DD-PBE0": 6.56, "r²SCAN": 6.64, "PBEsol": 7.8}, "principal_values_in_HSE06_MHz": [85.1, 65.9, 65.6], "axis_of_b_in_HSE06": "-0.25 0.71 -0.65", "quadrupole_coupling_eQVzz/h_MHz": {"HSE06": 175, "DD-PBE0": 174, "r²SCAN": 165, "PBEsol": 169}, "η_in_HSE06": 0.34}, {"nucleus": "¹¹⁵In", "count": 1, "place_Å": "-2.97 -0.71 2.25", "from_the_nearest_atom_with_the_most_spin_Å": 3.22, "neighbours": "6 O at 2.11 to 2.35 Å", "spin_on_each_atom": {"HSE06": 0.006, "DD-PBE0": 0.006, "r²SCAN": 0.006, "PBEsol": 0.008}, "spin_in_its_sphere_in_HSE06": {"s": 0.002, "p": 0.003, "d": 0.002}, "isotropic_a_MHz": {"HSE06": 40.5, "DD-PBE0": 41.2, "r²SCAN": 50.4, "PBEsol": 55.7}, "axial_b_MHz": {"HSE06": 5.22, "DD-PBE0": 5.32, "r²SCAN": 5.34, "PBEsol": 6.3}, "principal_values_in_HSE06_MHz": [50.9, 35.4, 35.1], "axis_of_b_in_HSE06": "0.74 -0.22 -0.64", "quadrupole_coupling_eQVzz/h_MHz": {"HSE06": 234, "DD-PBE0": 234, "r²SCAN": 224, "PBEsol": 227}, "η_in_HSE06": 0.28}, {"nucleus": "¹⁷O", "count": 1, "place_Å": "-1.50 0.99 -1.53", "from_the_nearest_atom_with_the_most_spin_Å": 2.7, "neighbours": "1 Si at 1.82 Å and 3 In at 2.20 to 2.33 Å", "spin_on_each_atom": {"HSE06": 0.025, "DD-PBE0": 0.025, "r²SCAN": 0.029, "PBEsol": 0.032}, "spin_in_its_sphere_in_HSE06": {"s": 0.001, "p": 0.02}, "isotropic_a_MHz": {"HSE06": -10.9, "DD-PBE0": -10.8, "r²SCAN": -12.6, "PBEsol": -10.8}, "core's_part_of_a_in_HSE06_MHz": 3.36, "axial_b_MHz": {"HSE06": -4.36, "DD-PBE0": -4.38, "r²SCAN": -5.02, "PBEsol": -5.13}, "principal_values_in_HSE06_MHz": [-19.6, -6.54, -6.46], "axis_of_b_in_HSE06": "0.30 -0.29 0.91", "quadrupole_coupling_eQVzz/h_MHz": {"HSE06": -2.94, "DD-PBE0": -2.93, "r²SCAN": -2.87, "PBEsol": -2.63}, "η_in_HSE06": 0.74}, {"nucleus": "¹¹⁵In", "count": 1, "place_Å": "-2.51 -2.95 -0.42", "from_the_nearest_atom_with_the_most_spin_Å": 3.56, "neighbours": "5 O at 2.09 to 2.31 Å", "spin_on_each_atom": {"HSE06": -0.001, "DD-PBE0": -0.001, "r²SCAN": -0.001, "PBEsol": -0.001}, "spin_in_its_sphere_in_HSE06": {"s": -0.001, "p": -0.001}, "isotropic_a_MHz": {"HSE06": -16.5, "DD-PBE0": -16.5, "r²SCAN": -24.5, "PBEsol": -35.2}, "axial_b_MHz": {"HSE06": -0.14, "DD-PBE0": -0.14, "r²SCAN": -0.24, "PBEsol": -0.24}, "principal_values_in_HSE06_MHz": [-16.8, -16.4, -16.3], "axis_of_b_in_HSE06": "0.60 0.68 0.42", "quadrupole_coupling_eQVzz/h_MHz": {"HSE06": 216, "DD-PBE0": 216, "r²SCAN": 206, "PBEsol": 207}, "η_in_HSE06": 0.92}, {"nucleus": "¹¹⁵In", "count": 1, "place_Å": "-0.43 2.15 2.19", "from_the_nearest_atom_with_the_most_spin_Å": 3.0, "neighbours": "5 O at 2.12 to 2.15 Å", "spin_on_each_atom": {"HSE06": 0.001, "DD-PBE0": 0.001, "r²SCAN": 0.0, "PBEsol": 0.002}, "spin_in_its_sphere_in_HSE06": {"s": -0.001, "d": 0.001}, "isotropic_a_MHz": {"HSE06": -14.6, "DD-PBE0": -14.3, "r²SCAN": -19.0, "PBEsol": -14.2}, "axial_b_MHz": {"HSE06": 0.83, "DD-PBE0": 0.85, "r²SCAN": 0.61, "PBEsol": 1.04}, "principal_values_in_HSE06_MHz": [-15.7, -15.3, -13.0], "axis_of_b_in_HSE06": "0.05 0.79 0.61", "quadrupole_coupling_eQVzz/h_MHz": {"HSE06": 247, "DD-PBE0": 247, "r²SCAN": 232, "PBEsol": 231}, "η_in_HSE06": 0.35}], "agreement_between_methods": {"about": "Each is against HSE06. The overlap is 1 − Σ|s − s′|/Σ(|s| + |s′|) over all atoms, and is 1 where their spins are the same. The counts and the mean are over the shells above that have a principal value of 5 MHz or more in HSE06, and the mean is of the changes' sizes, in the principal value whose axis lies nearest to that of HSE06's largest. DD-PBE0 has nearly HSE06's share of exact exchange in this host, so their agreement is little test.", "DD-PBE0": {"overlap_of_the_atoms'_spins": 1.0, "shells_with_the_same_sign_of_a": "8 of 8", "same_strongest_shell": true, "mean_change_in_the_largest_principal_value_percent": 1}, "r²SCAN": {"overlap_of_the_atoms'_spins": 0.98, "shells_with_the_same_sign_of_a": "8 of 8", "same_strongest_shell": true, "mean_change_in_the_largest_principal_value_percent": 21}, "PBEsol": {"overlap_of_the_atoms'_spins": 0.93, "shells_with_the_same_sign_of_a": "8 of 8", "same_strongest_shell": false, "mean_change_in_the_largest_principal_value_percent": 34}}, "host_crystal": {"space_group": "Ia-3", "primitive_cell_Å": ["5.0785 5.0785 5.0785", "5.0785 -5.0785 -5.0785", "-5.0785 5.0785 -5.0785"], "supercell_matrix": [[-1, 1, 0], [-1, -1, -2], [-1, -2, -1]], "nearest_image_Å": 14.4}, "run_times": ["a rough start in PBEsol or PBEsol+U, an HSE06 relaxation, and the couplings in HSE06 and then in the three other methods, in VASP (160 atoms): 9,279 s on 32 vCPUs (AMD EPYC)."]}